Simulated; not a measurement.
{"formula": "Ce2H2IBr3", "space_group": "P3m1", "property": "refractive index and optical absorption", "method": {"name": "r²SCAN+rVV10 by independent particles, moved to HSE06's gap, without excitons, local fields, phonons or spin–orbit coupling", "program": "dft", "known_error": "We have no test on magnets, and in our tests on 54 other crystals with direct gaps over 1.2 eV, it missed the refractive index measured below the gap by 3% on average."}, "notes": ["Spin–orbit coupling, which is left out, splits a partly filled f shell, and may change the gap and this spectrum markedly.", "The onsets share the error of HSE06's gap. We have no test on such magnets, and in our tests on 44 magnetic insulators of 3d metals HSE06 missed the measured gap by 0.7 eV on average.", "The remaining notes are on the crystal's structure and ground state.", "r²SCAN leaves the 4f electron of trivalent Ce at the Fermi level, which can make an insulator a metal. A partly filled 4f shell has several states in r²SCAN, and a calculation can end in one that is up to 0.1 eV per atom above the lowest.", "Beside the open 4f shell of trivalent Ce, Eu or Yb, the gap in r²SCAN+rVV10 usually opens at the 4f levels, and was 4 to 8 times too narrow in our tests on five oxides.", "r²SCAN+rVV10 can choose the wrong magnetic order, or give one to a crystal that really has none."], "caution": "Some of these results are doubtful; see the notes after them.", "structure": {"cell": {"a": 4.068, "c": 14.344}, "sites": [["Ce", "1a", 0, 0, 0], ["Ce", "1a", 0, 0, 0.4831], ["H", "1b", "1/3", "2/3", 0.4832], ["H", "1c", "2/3", "1/3", 0.9974], ["I", "1b", "1/3", "2/3", 0.8461], ["Br", "1b", "1/3", "2/3", 0.1338], ["Br", "1c", "2/3", "1/3", 0.3486], ["Br", "1c", "2/3", "1/3", 0.6178]], "relaxed_in": "r²SCAN+rVV10", "starting_structure": "a calculated one from the Open Quantum Materials Database"}, "values": {"refractive_index_at_long_wavelengths": 1.91, "electronic_permittivity": 3.66, "refractive_index_at_589_nm": 1.94, "refractive_index_at_589_nm_by_polarisation": {"across c": 1.96, "along c": 1.91}, "birefringence_at_long_wavelengths": 0.048, "birefringence_at_589_nm": 0.053, "abbe_number": 44, "onset_of_direct_absorption_at_1_per_μm_eV": 4.25, "onset_above_band_gap_eV": 0.19, "onset_of_direct_absorption_at_10_per_μm_eV": 6.65, "direct_absorption_at_589_nm_per_μm": 0, "efficiency_of_an_ideal_solar_cell_0.5_μm_thick_by_direct_absorption_percent": 0.0}, "ground_state": {"method": "r²SCAN+rVV10", "program": "dft", "energy_above_hull_meV_per_atom": 1, "magnetic_order": "antiferromagnetic", "kind_of_order_is_decided_in_this_method": false}, "notes_on_the_results": {"notes": ["Every transition is moved up by 3.28 eV, which makes the least direct gap 4.06 eV, as in HSE06. That is also its band gap.", "The transition across r²SCAN+rVV10's least direct gap is forbidden or nearly so: its Kane energy 2|p|²/m is under 0.01 eV. No transition at that point up to 3.0 eV higher has a mean Kane energy of 1 eV.", "Some polarisation reaches 1 per μm at 4.24 eV, but from 4.45 to 4.89 eV none does, and only at 4.91 eV do they all. By axis, it is first reached at 4.25 eV across c and 4.90 eV along c. In between, the strongest absorption falls back to 0.00 per μm, at 4.68 eV.", "Up to 11 eV, the mean ε₂, smoothed by 0.1 eV, has peaks of 0.20 at 4.3 eV, 0.25 at 5.1 eV and 7.8 at 10.7 eV.", "The shift exceeds the gap that it corrects, so the strength of the absorption near the edge is uncertain. Where that absorption is strong, the index is uncertain too, even at long wavelengths. In a magnet one shift for all transitions is crude, and those within an ion's own shell, which colour many such crystals, are missing. Its magnetic order, with its orbitals, has less symmetry than the given structure, and so adds to any difference between polarisations. Domains, or warmth, would average that part out. Local fields would lower the index and the absorption most for light polarised perpendicular to its layers. In our tests on four layered semiconductors, that index less the one within the layers was 0.2 to 0.6 too high, so a large birefringence may be half the real one, and a small one many times too small or of the wrong sign. If p, d or f levels of I form a band edge, spin–orbit coupling mixes them, which can brighten a weak or forbidden transition, though not one that parity forbids, and can shrink the spread between polarisations. r²SCAN+rVV10 misplaces the f levels of Ce, so the transitions from or to them are unreliable.", "The order of its spins splits polarisations that the given structure makes alike, so the spread of the onsets is unsure, and the birefringence may owe something to that order.", "A weaker band lies below the main absorption, and the onset at 1 per μm may be either's.", "The remaining notes are on the crystal's structure and ground state.", "The magnetic order is undecided, since the states that were compared may fill their orbitals differently."]}, "run_times": {"this_property": ["HSE06 single point with band energies, with its SCF unconverged, 3 runs (32 atoms, 8 k-points, bands at 4 k-points, spin-polarised): 3.4 to 5.8 min each on 32 vCPUs (Intel Xeon), summing to 13 min.", "PBEsol+U single point, with its SCF unconverged (32 atoms, 4 k-points, spin-polarised): 16 min on 4 vCPUs (Intel Xeon).", "PBEsol+U single point, 2 runs (32 atoms, 4 k-points, spin-polarised): 79 s to 11 min each on 4 vCPUs (Intel Xeon).", "PBEsol+U search for the lowest filling of the orbitals (32 atoms, 4 k-points, spin-polarised, light settings): 3.5 min on 4 vCPUs (Intel Xeon).", "HSE06 single point with band energies (32 atoms, 8 k-points, bands at 4 k-points, spin-polarised): 17 min on 32 vCPUs (Intel Xeon).", "r²SCAN+rVV10 single point with independent-particle optics, with its SCF unconverged, 3 runs (32 atoms, 48 k-points, spin-polarised): from 5.7 min (244 empty bands) to 12 min (1 k-point for the optics, 144 empty bands) on 16 vCPUs, summing to 29 min.", "r²SCAN+rVV10 single point with independent-particle optics (32 atoms, 48 k-points, 244 empty bands, k·p interpolation between the k-points, spin-polarised): 58 min on 32 vCPUs (Intel Xeon).", "r²SCAN+rVV10 single point with independent-particle optics (32 atoms, 48 k-points, 1 k-point for the optics, 144 empty bands, spin-polarised): 30 min on 16 vCPUs (Intel Xeon).", "Together these used 65 vCPU-hours."]}}